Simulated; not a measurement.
{"film": "Rh", "face": "Rh(111)", "precursor": "Rh(EtCp)(CO)2", "co_reactants": ["O3"], "abbreviations": {"EtCpH": "1-ethylcyclopentadiene, C7H10", "EtCp": "ethylcyclopentadienyl, C7H9"}, "about": "A calculated cycle of thermal atomic layer deposition (ALD), in growth on one face of the film itself, so it says nothing of nucleation on another material. Its values are calculated, and use a measurement only where they say so. The precursor and the process may never have been tried, and volatility wasn't calculated. * marks an adsorbed species, (g) a gas and (s) a solid. Formulas show which atoms are joined, and no multiple bonds.", "caveat": "In rev-vdW-DF2's tests of this slab with Cl, CO and an adatom, a finer k-mesh than the energies' moved an energy of adsorption by up to 0.01 eV (0.6%), a wider cell (where the site was the same) by 0.04 eV (2.1%), and more held layers by 0.06 eV (3.0%), where the percentages are of those energies' mean size. The clean slab has no moment in rev-vdW-DF2, but r²SCAN+rVV10 has a magnetic state that is 3 meV an atom lower, which isn't used.", "series": ["Thermal ALD on Rh(111) with O3, in which the metal's precursor changes", "Thermal ALD on Rh(111) from Rh(EtCp)(CO)2, in which the co-reactant changes", "Thermal ALD from Rh(EtCp)(CO)2 and O3, in which the film or its face changes"], "conditions": "Rh(EtCp)(CO)2 at 10 Pa for 2 s, then O3 at 100 Pa for 10 s, each followed by 5 s in vacuum.", "method": {"slab": "The slab was cut from the crystal at rev-vdW-DF2's lattice (a = 3.811 Å), and is 6.6 Å thick, with its lowest 50% of atoms held.", "dft": "Plane-wave PAW DFT in our DFT code. Each adsorbed fragment and each step was calculated alone on a slab about 11 to 14 Å wide. Learned potentials proposed poses and paths, and rev-vdW-DF2 gave the structures and the adsorbates' harmonic vibrations. r²SCAN+rVV10, optB88-vdW and RPBE are single points on those. optB88-vdW is close kin to rev-vdW-DF2, so their agreement shows little. RPBE has no dispersion, and can leave a molecule unbound on those structures, which acts as a false barrier to its landing, so its kinetics means little for bulky precursors.", "network": "The steps were listed by rule: the loss of each ligand, the scissions of small fragments, chosen transfers of H and of ligands, and the ways to volatile products. A step outside that list may be faster. A metal complex or silane that any of our cycles doses is taken only in the pose in which it lands, even where a step makes it on the face. Some have a form that is lower by 0.2 to about 2 eV, so such a step can be far too slow. A larger ligand breaks down only by the one or two routes that a rough search with the learned potential PET-MAD found easiest, and takes H in one order. That choice matters: for one Ru precursor, adding other cycles' carbon fragments cut the growth 7 to 600 times, and the precursor's own deposition thousands of times.", "rates": "Harmonic transition-state theory, on the adsorbates' own modes less a saddle's lowest, with those under 50 cm⁻¹ raised to that, and ideal gases with their full entropy. There's no tunnelling, and equivalent paths count once. Diffusion and a molecule's landing in its adsorbed state are assumed to have no barrier. An atom joins or leaves a solid, with no barrier, as a bare adatom. On a flat face a lone one usually lies well above the solid, so the last ligand may leave more easily at a real step or island. A metal atom can also do so with one of the face's O, as at a kink, and in a further run with one halogen. Either can give etching, which may or may not be real. Where DFT's layers of a compound film's own elements, or of Al or Zn, gather into islands, atoms also pass straight between those and the solids, which can speed etching as well as growth, though a step's values are a lone adatom's. Other atoms first have to leave theirs.", "simulation": "Our own mean-field rate equations, with 15 sites a nm² and nothing fitted to measurements, ran from the clean face for up to 100 cycles. Residues can go on building up for thousands, so even a growth that isn't marked as still changing may later fall, or stop. By-products never return, one with a metal, Si or B but no C or H leaves no faster than its vapour pressure in that functional allows (where it isn't also a reactant, and the calculated solids and 100 Pa of O2 can make it up; RPBE's is often many powers of ten above the others', and can give false etching), and the face keeps its structure. In a cycle, residues stay on top and block the face, and a solid that their chemical potentials favour is only noted. The precursor was also run by itself, on the steps that all its cycles on this face share, and once more with its metal's carbides, nitrides, oxides and phosphides free to grow and one atomic layer of the film within reach. Any carbon of its own can also become graphite, with no barrier, in a third such run, and in no other. In those three its own O, and its N except on a nitride, are crowded as its other fragments are. No other solid has a surface of its own, so the model can miss the growth of an oxide that ends a real window. The cycles ended sooner only where they repeated exactly, or were very slow to integrate. Any others are marked as still changing if their deposit varied by over 5% plus 0.005 atoms a nm² in the last 30, unless they swing. A swing's mean can depend on the time steps. Bare foreign adatoms that are under 1e-20 a site name no solid, unless the face also holds islands of them, or bare carbon chains.", "crowding": "A fragment's binding weakens as in DFT's layers of it, or of one with the same two or more atoms other than H, and steeply beyond the densest, which a small cell can make too sharp for a large ligand. Any other, and NH3, is raised by the layer's spreading pressure times its van der Waals footprint, and if it's volatile by at most its binding. Any attraction in DFT's layers is left out, unless single atoms gather into islands. A gas with a calculated vapour pressure counts as volatile above 1e-4 Pa, a sharp switch that can itself start or stop the growth. Only this cycle's own layers lend their curves, so another cycle on this face may crowd the same fragment differently. A molecule that may lie on top of the layer takes almost no room, so one that evaporates slowly can pile up past a layer. A metal complex's saddle is raised as its reactants are, and any other by the mean of its two sides. There are no hydrogen bonds between unlike species, so NH3 and H2O are hindered too much. In 5678 of our rev-vdW-DF2 calculations of a fragment or a saddle in a layer of another, made after this rule was chosen, the mean rise was 0.52 eV, and 0.80 eV by this rule, whose mean error was 0.50 eV (77% of the rises' mean size). 40% of those layers were of O, CO, Cl or F, and 75% on pure metals. A full layer can jam, since a step's products need their whole size in it, which can give a false lack of growth. Growth can be very sensitive to those sizes: making one residue 7% smaller cut one cycle's a hundredfold, and giving fragments that differ only in H their own sizes, in place of one, moved some onsets by over 200 K, in several functionals alike. The model also assumes that H crowds only H, that bare metal atoms crowd only each other, that a co-reactant's own O, N, halogen, Si, B, Al or Zn species crowd only each other (but for O beside a halide or oxide precursor), and that all the rest crowd each other. In DFT's layers those groups do crowd each other. The assumption stands in for a real layer's defects and for reactions on top of it, so the groups' amounts can add up to more than a real face holds. One further run has a single group. Where a layer was calculated in two cells, and its lone fragment binds more strongly in the wider one than in the narrower, that gain counts as part of the crowding here, also for the fragments that take its curve, and so isn't in the printed steps."}, "checks_against_measurements": ["This model missed our pass mark against published processes (70% of each outcome right, and temperatures within 50 K, better than guessing their median and 75% in order). So did an earlier version, whose cases guided its changes. It ran at its own doses, on flat faces, and is fitted to no case, but wasn't built blind to any. Growth counted, self-limited or not, at any temperature that the paper tried, unless one foreign solid stayed favoured. The figures are rev-vdW-DF2's. Its new cases are too few for a pass. Of 6 processes that grew the metal, it grew it in 3, but all of those are just old cases with one more dose. In 6 that grew an oxide or a nitride, it grew no metal, but nothing else either. For 7 precursors, its temperatures of decomposition were a mean 219 K from the published ones (42% of the absolute temperature; +162 K with its sign), or 120 K (23%; +40 K) if their carbon can become graphite, against 85 K for guessing their median. Many of the published ones are only upper bounds, and one is disputed. On the old cases, which are no test of the changes, it grew the metal in 19 of the 24 that did (RPBE in 4, and rev-vdW-DF2 in 2 if every adsorbate crowds every other), and wrongly in 3 of the 11 that didn't. It was off by 78 K (16%; +58 K) in 18 lowest reported temperatures of growth, against 47 K for guessing, and by 267 K (50%; +255 K) in 8 of decomposition, or 126 K (24%; +37 K) with graphite, against 86 K. Temperatures outside 50 to 650 °C count as those ends, and without graphite 9 of the 15 precursors didn't decompose below 650 °C. Most of the processes that grew the metal burn the ligands of Ru, Rh or Ir, and none confirms the model's growth from a chloride, or of a silicide or an aluminide.", "Against the tabulated enthalpies of 26 whole reactions of 12 precursors (halides, carbonyls and RuO₄), for each molecule of precursor, the mean absolute error was 1.57 eV (47% of the mean size) in rev-vdW-DF2, 1.59 (47%) in r²SCAN+rVV10, 1.94 (57%) in optB88-vdW and 1.76 (52%) in RPBE. Every one was too far uphill in every method, so the methods' spread doesn't show this error. VASP repeated three of them in all but RPBE, and was a further 0.05 to 0.36 eV uphill (2% to 13% of the error). In rev-vdW-DF2, 93 differences between them of over 0.3 eV (5.1 on average) were 15% off, and 95% had the right sign. So rev-vdW-DF2 missed our pass mark (0.5 eV and 15%). For 3 that burn two precursors' ligands, the mean absolute error was 5.53 eV (8.9% of the mean size) in rev-vdW-DF2, 4.46 (7.1%) in r²SCAN+rVV10, 5.67 (9.1%) in optB88-vdW and 4.88 (7.8%) in RPBE. So rev-vdW-DF2 missed our pass mark (the same).", "Against 15 barriers of small molecules on Ru, Rh, Ir and NiAl, derived from measurements (three are those of functionals that match molecular beams, one of them RPBE), the mean absolute error was 0.41 eV (46% of the mean size) in rev-vdW-DF2, 0.50 (55%) in r²SCAN+rVV10, 0.35 (39%) in optB88-vdW and 0.16 (18%) in RPBE. On average rev-vdW-DF2 put the 7 from the gas 0.56 eV (77%) too low, the 5 splittings on the surface 0.29 eV (31%) too low and the 3 recombinations 0.28 eV (22%) too high. In rev-vdW-DF2, 29 differences between them of over 0.2 eV (0.87 on average) were 58% off, and 86% had the right sign. So rev-vdW-DF2 missed our pass mark (0.2 eV and 25%, with differences under 50% off and 85% right in sign). RPBE met it. Trends between faces are barely tested. No measured case had a halogen, a precursor or a large ligand, or was on Mo or a silicide.", "Against 9 binding energies of H, O and small molecules on Ru, Rh and Ir, derived from measurements, the mean absolute error was 0.33 eV (29% of the mean size) in rev-vdW-DF2, 0.49 (43%) in r²SCAN+rVV10, 0.33 (29%) in optB88-vdW and 0.29 (25%) in RPBE. In rev-vdW-DF2, all of them were too strong. RPBE's error is mostly that of NH₃ and two alkanes, which it binds too weakly or not at all. In rev-vdW-DF2, 7 differences between them of over 0.2 eV (0.61 on average) were 25% off, and 100% had the right sign. So rev-vdW-DF2 missed our pass mark (0.2 eV and 25%, with differences under 50% off and 85% right in sign). Trends between faces are barely tested. No measured case had a halogen, a precursor or a large ligand, or was on Mo or a compound."], "this_network": {"fragments": 102, "steps": {"with a saddle": 171, "with an estimated top": 2, "dropped, since a fragment of theirs falls apart by itself": 1, "left out for want of a value": 1}, "layers": 11, "left_out": ["CH2* + O* → CH* + OH*"]}, "how_steps_are_given": "All are for the bare face, and count from reactants that lie apart, so crowding changes them. A rate is the constant times each reactant's coverage, and a landing's is for one site at its dose's pressure. The lists of fastest steps rank only scissions, chosen transfers and desorption, and not additions or most other reverse steps, which may be faster.", "cycle": {"simulation": "rev-vdW-DF2's at 275 °C", "outcome": "self-limited growth", "its last cycle's balance for each Rh atom, to two figures, without traces but with side reactions, which an endless supply of gas can make huge": "Rh(EtCp)(CO)2(g) + 4.2e+06 O3(g) → Rh(s) + 0.24 cyclo[C(CHCH3)CHCHCHCH](g) + 7 CO2(g) + 0.32 CO(g) + 1.7 H2(g) + 6.3e+06 O2(g) + 1.8 H2O(g)", "doubt": "For its gases to leave at 275 °C, the model's crowding has to weaken their binding: cyclo[C(CHCH3)CHCHCHCH]'s by at least 1.4 eV. On a real face they may stay, or react in another way.", "route": "One closed route along that cycle's net flows, for one unit of Rh. Others run beside it, so its net reaction needn't be the balance.", "net": {"reaction": "Rh(EtCp)(CO)2(g) + 41/2 O3(g) → Rh(s) + 9 CO2(g) + 41/2 O2(g) + 9/2 H2O(g)", "electronic energy, and free energy at 200, 300 and 400 °C with each gas at 1 bar, in eV": {"rev-vdW-DF2": [-70.02, -78.05, -79.81, -81.52], "r²SCAN+rVV10": [-79.69, -87.73, -89.48, -91.19], "optB88-vdW": [-71.05, -79.09, -80.84, -82.55], "RPBE": [-72.64, -80.68, -82.43, -84.14]}, "by_other_methods": {"about": "Enthalpy at 298 K, partly from measurement. The gases and the solid's free atoms are in each method, in Gaussians, with rev-vdW-DF2's vibrations. The atoms condense by their elements' measured enthalpies of sublimation (CRC Handbook, 2000), and a compound forms from its elements in rev-vdW-DF2. It has no spin–orbit coupling, whose lowering of a heavy atom would put deposition further downhill. No rate or simulation uses it. Against the tabulated enthalpies of 12 reductions of gaseous halides and oxides by H₂, the mean absolute error was 0.46 eV (20% of the mean size) in ωB97M-V, 0.55 (23%) in ωB97M(2) and 0.35 (15%) in CCSD(T). So ωB97M-V missed our pass mark (0.5 eV and 15%). On the 26 reactions by which the slabs' methods were checked, the mean absolute error was 0.72 eV (21% of the mean size) in ωB97M-V, 0.85 (25%) in ωB97M(2) and 0.32 (9.4%) in CCSD(T). On the 3 that burn ligands, the mean absolute error was 1.68 eV (2.7% of the mean size) in ωB97M-V, 1.68 (2.7%) in ωB97M(2) and 0.32 (2.1%) in CCSD(T) (on the 1 that gave a value). No scored case had Rh or Ir.", "enthalpy_at_25_°C_eV": {"CCSD(T)": -77.44, "ωB97M-V": -84.01, "ωB97M(2)": -82.64}}}, "doses": [{"dose": "Rh(EtCp)(CO)2", "sum": "Rh(EtCp)(CO)2(g) + 9/2 O* → Rh(s) + CCHCHCHCCHC* + 2 CO2(g) + 5/2 H2O(g)", "steps": [{"step": "Rh(EtCp)(CO)2(g) → Rh(EtCp)(CO)2*", "rev-vdW-DF2": [-3.37, 0.0, 3.7, 3.7, 3.6], "r²SCAN+rVV10": [-3.89, 0.0, 3.7, 3.7, 3.6], "optB88-vdW": [-3.41, 0.0, 3.7, 3.7, 3.6], "RPBE": [-1.35, 0.0, 3.7, 3.7, 3.6]}, {"step": "Rh(EtCp)(CO)2* → Rh(EtCp)(CO)* + CO*", "rev-vdW-DF2": [-0.55, 0.04, 12.6, 12.6, 12.7], "r²SCAN+rVV10": [-0.57, 0.02, 12.8, 12.8, 12.8], "optB88-vdW": [-0.49, 0.04, 12.6, 12.6, 12.7], "RPBE": [-0.53, 0.1, 11.9, 12.1, 12.2], "bonds_at_the_saddle": "Rh–C 2.46 Å", "log10_prefactor": 13.0}, {"step": "Rh(EtCp)(CO)* → Rh(EtCp)* + CO*", "rev-vdW-DF2": [-0.06, 0.11, 11.5, 11.7, 11.9], "r²SCAN+rVV10": [-0.08, 0.08, 11.8, 12.0, 12.1], "optB88-vdW": [-0.01, 0.1, 11.6, 11.8, 12.0], "RPBE": [-0.15, 0.06, 12.0, 12.1, 12.2], "bonds_at_the_saddle": "Rh–C 2.71 Å", "log10_prefactor": 12.7}, {"step": "Rh(EtCp)* + O* → RhO(EtCp)*", "rev-vdW-DF2": [0.26, 0.4, 8.5, 9.3, 9.8], "r²SCAN+rVV10": [0.28, 0.4, 8.5, 9.2, 9.7], "optB88-vdW": [0.25, 0.38, 8.7, 9.4, 9.9], "RPBE": [0.34, 0.46, 7.9, 8.7, 9.3], "bonds_at_the_saddle": "Rh–O 2.44 Å", "log10_prefactor": 12.7}, {"step": "RhO(EtCp)* → RhO* + (EtCp)*", "note": "Its top is the highest of several saddles.", "rev-vdW-DF2": [0.19, 0.85, 4.0, 5.4, 6.4], "r²SCAN+rVV10": [0.11, 0.78, 4.8, 6.1, 7.0], "optB88-vdW": [0.28, 0.94, 3.1, 4.6, 5.8], "RPBE": [0.83, 1.63, -4.3, -1.4, 0.6], "bonds_at_the_saddle": "Rh–C 2.92 Å", "log10_prefactor": 12.9}, {"step": "(EtCp)* → cyclo[C(CHCH3)CHCHCHCH]* + H*", "rev-vdW-DF2": [-0.46, 0.34, 10.3, 10.8, 11.2], "r²SCAN+rVV10": [-0.56, 0.31, 10.7, 11.1, 11.4], "optB88-vdW": [-0.39, 0.43, 9.4, 10.1, 10.5], "RPBE": [-0.27, 0.48, 8.9, 9.7, 10.2], "bonds_at_the_saddle": "C–H 1.42 Å", "log10_prefactor": 13.8}, {"step": "cyclo[C(CHCH3)CHCHCHCH]* → cyclo[C(CHCH2)CHCHCHCH]* + H*", "rev-vdW-DF2": [-0.15, 0.6, 7.4, 8.3, 9.0], "r²SCAN+rVV10": [-0.24, 0.57, 7.7, 8.6, 9.2], "optB88-vdW": [-0.04, 0.71, 6.2, 7.4, 8.2], "RPBE": [0.04, 0.75, 5.9, 7.1, 7.9], "bonds_at_the_saddle": "C–H 1.34 Å", "log10_prefactor": 13.6}, {"step": "cyclo[C(CHCH2)CHCHCHCH]* → cyclo[C(CHCH)CHCHCHCH]* + H*", "rev-vdW-DF2": [0.0, 0.54, 8.7, 9.5, 10.0], "r²SCAN+rVV10": [-0.07, 0.51, 9.0, 9.7, 10.2], "optB88-vdW": [0.11, 0.64, 7.6, 8.5, 9.2], "RPBE": [0.12, 0.66, 7.4, 8.4, 9.1], "bonds_at_the_saddle": "C–H 1.61 Å", "log10_prefactor": 14.2}, {"step": "cyclo[C(CHCH)CHCHCHCH]* → cyclo[C(CHC)CHCHCHCH]* + H*", "rev-vdW-DF2": [0.0, 0.55, 8.5, 9.3, 9.9], "r²SCAN+rVV10": [-0.05, 0.56, 8.4, 9.3, 9.9], "optB88-vdW": [0.05, 0.62, 7.8, 8.8, 9.4], "RPBE": [0.02, 0.59, 8.0, 9.0, 9.6], "bonds_at_the_saddle": "C–H 1.59 Å", "log10_prefactor": 14.2}, {"step": "cyclo[C(CHC)CHCHCHCH]* → CHCHCHCHCCHC*", "rev-vdW-DF2": [0.27, 1.13, 1.5, 3.5, 4.9], "r²SCAN+rVV10": [0.23, 1.18, 0.9, 3.1, 4.5], "optB88-vdW": [0.34, 1.2, 0.8, 2.9, 4.4], "RPBE": [0.34, 1.2, 0.7, 2.9, 4.4], "bonds_at_the_saddle": "C–C 1.96 Å", "log10_prefactor": 13.5}, {"step": "CHCHCHCHCCHC* → CCHCHCHCCHC* + H*", "rev-vdW-DF2": [-0.17, 0.43, 9.6, 10.3, 10.7], "r²SCAN+rVV10": [-0.29, 0.35, 10.4, 10.9, 11.3], "optB88-vdW": [-0.1, 0.51, 8.8, 9.6, 10.2], "RPBE": [-0.12, 0.49, 9.0, 9.7, 10.3], "bonds_at_the_saddle": "C–H 1.55 Å", "log10_prefactor": 14.0}, {"step": "RhO* → Rh(s) + O*, as at a kink, with no saddle by assumption", "reaction_energy_eV": {"rev-vdW-DF2": -1.82, "r²SCAN+rVV10": -1.91, "optB88-vdW": -1.75, "RPBE": -1.65}}, {"step": "CO* + O* → CO2*", "times": "2", "rev-vdW-DF2": [0.95, 1.43, -2.1, 0.6, 2.5], "r²SCAN+rVV10": [1.12, 1.54, -3.2, -0.3, 1.7], "optB88-vdW": [0.86, 1.39, -1.6, 1.0, 2.9], "RPBE": [0.38, 1.36, -1.2, 1.3, 3.1], "bonds_at_the_saddle": "O–C 1.78 Å", "log10_prefactor": 13.2}, {"step": "CO2* → CO2(g)", "times": "2", "rev-vdW-DF2": [0.17, 0.17, 12.3, 12.4, 12.5], "r²SCAN+rVV10": [0.27, 0.27, 11.3, 11.6, 11.8], "optB88-vdW": [0.23, 0.23, 11.7, 11.9, 12.1], "RPBE": [-0.11, 0.0, 13.0, 13.1, 13.1], "log10_prefactor": 14.0}, {"step": "H* + O* → OH*", "times": "5", "rev-vdW-DF2": [0.29, 1.29, 0.6, 2.9, 4.5], "r²SCAN+rVV10": [0.29, 1.4, -0.6, 1.9, 3.7], "optB88-vdW": [0.25, 1.3, 0.4, 2.8, 4.4], "RPBE": [0.3, 1.27, 0.8, 3.1, 4.7], "bonds_at_the_saddle": "O–H 1.36 Å", "log10_prefactor": 14.2}, {"step": "2 OH* → H2O* + O*", "times": "5/2", "rev-vdW-DF2": [-0.26, 0.11, 12.1, 12.2, 12.2], "r²SCAN+rVV10": [-0.11, 0.26, 10.5, 10.9, 11.1], "optB88-vdW": [-0.26, 0.11, 12.1, 12.2, 12.2], "RPBE": [-0.53, 0.0, 13.0, 13.1, 13.1], "bonds_at_the_saddle": "O–H 1.32 Å, H–O 1.14 Å", "log10_prefactor": 13.2}, {"step": "H2O* → H2O(g)", "times": "5/2", "rev-vdW-DF2": [0.5, 0.5, 10.1, 10.8, 11.3], "r²SCAN+rVV10": [0.64, 0.64, 8.6, 9.6, 10.2], "optB88-vdW": [0.51, 0.51, 10.0, 10.7, 11.2], "RPBE": [0.08, 0.08, 13.0, 13.1, 13.1], "log10_prefactor": 15.2}]}, {"dose": "O3", "sum": "CCHCHCHCCHC* + 41/2 O3(g) → 7 CO2(g) + 41/2 O2(g) + 2 H2O(g) + 9/2 O*", "steps": [{"step": "O3(g) → O2* + O*", "times": "41/2", "note": "No minimum was found for O3*, whose pieces stand for it.", "rev-vdW-DF2": [-5.22, 0.0, 5.1, 5.0, 5.0], "r²SCAN+rVV10": [-5.83, 0.0, 5.1, 5.0, 5.0], "optB88-vdW": [-5.32, 0.0, 5.1, 5.0, 5.0], "RPBE": [-4.15, 0.0, 5.1, 5.0, 5.0]}, {"step": "CCHCHCHCCHC* + O* → CCHCCHCHCHCO*", "rev-vdW-DF2": [0.11, 1.67, -4.5, -1.4, 0.7], "r²SCAN+rVV10": [0.18, 1.84, -6.3, -2.9, -0.5], "optB88-vdW": [0.1, 1.68, -4.6, -1.5, 0.7], "RPBE": [0.03, 1.68, -4.6, -1.5, 0.7], "bonds_at_the_saddle": "C–O 1.91 Å", "log10_prefactor": 13.3}, {"step": "CCHCCHCHCHCO* → CHCHCHCCHC* + CO*", "rev-vdW-DF2": [-0.47, 0.75, 6.4, 7.8, 8.7], "r²SCAN+rVV10": [-0.46, 0.83, 5.6, 7.0, 8.1], "optB88-vdW": [-0.41, 0.74, 6.6, 7.9, 8.8], "RPBE": [-0.6, 0.54, 8.6, 9.6, 10.2], "bonds_at_the_saddle": "C–C 1.81 Å", "log10_prefactor": 14.3}, {"step": "CHCHCHCCHC* → CCHCHCCHC* + H*", "rev-vdW-DF2": [-0.27, 0.34, 10.7, 11.1, 11.5], "r²SCAN+rVV10": [-0.34, 0.31, 10.9, 11.4, 11.7], "optB88-vdW": [-0.22, 0.39, 10.1, 10.6, 11.0], "RPBE": [-0.24, 0.37, 10.3, 10.8, 11.2], "bonds_at_the_saddle": "C–H 1.56 Å", "log10_prefactor": 14.1}, {"step": "CCHCHCCHC* + O* → CCHCHC(O)CHC*", "rev-vdW-DF2": [0.36, 1.25, 0.0, 2.3, 4.0], "r²SCAN+rVV10": [0.38, 1.45, -2.2, 0.5, 2.4], "optB88-vdW": [0.33, 1.14, 1.1, 3.2, 4.8], "RPBE": [0.3, 1.11, 1.4, 3.5, 4.9], "bonds_at_the_saddle": "C–O 2.02 Å", "log10_prefactor": 13.2}, {"step": "CCHCHC(O)CHC* → CCHCO* + CHCHC*", "rev-vdW-DF2": [0.11, 0.86, 4.7, 6.3, 7.4], "r²SCAN+rVV10": [0.06, 0.98, 3.4, 5.2, 6.5], "optB88-vdW": [0.14, 0.84, 5.0, 6.5, 7.6], "RPBE": [0.04, 0.66, 6.9, 8.1, 8.9], "bonds_at_the_saddle": "C–C 1.93 Å", "log10_prefactor": 13.9}, {"step": "CCHCO* → CHC* + CO*", "rev-vdW-DF2": [-0.61, 0.63, 8.0, 9.1, 9.9], "r²SCAN+rVV10": [-0.65, 0.71, 7.1, 8.4, 9.3], "optB88-vdW": [-0.57, 0.55, 8.8, 9.8, 10.5], "RPBE": [-0.71, 0.41, 10.3, 11.0, 11.6], "bonds_at_the_saddle": "C–C 2.02 Å", "log10_prefactor": 14.7}, {"step": "CHCHC* → CCHC* + H*", "rev-vdW-DF2": [0.23, 0.75, 6.4, 7.6, 8.4], "r²SCAN+rVV10": [0.19, 0.75, 6.4, 7.6, 8.4], "optB88-vdW": [0.32, 0.84, 5.5, 6.8, 7.8], "RPBE": [0.29, 0.81, 5.8, 7.1, 8.0], "bonds_at_the_saddle": "C–H 1.63 Å", "log10_prefactor": 14.2}, {"step": "CCHC* → CHC* + C*", "rev-vdW-DF2": [-0.02, 1.13, 2.1, 4.2, 5.6], "r²SCAN+rVV10": [-0.18, 1.13, 2.2, 4.2, 5.6], "optB88-vdW": [0.04, 1.13, 2.2, 4.2, 5.6], "RPBE": [0.07, 1.18, 1.6, 3.7, 5.2], "bonds_at_the_saddle": "C–C 2.15 Å", "log10_prefactor": 14.1}, {"step": "CHC* + O* → CHCO*", "times": "2", "rev-vdW-DF2": [-0.22, 1.61, -4.2, -1.2, 0.9], "r²SCAN+rVV10": [-0.03, 1.78, -6.0, -2.7, -0.3], "optB88-vdW": [-0.32, 1.57, -3.7, -0.8, 1.3], "RPBE": [-0.56, 1.57, -3.8, -0.9, 1.2], "bonds_at_the_saddle": "C–O 1.90 Å", "log10_prefactor": 13.0}, {"step": "CHCO* → CO* + CH*", "times": "2", "rev-vdW-DF2": [-1.19, 0.24, 11.0, 11.4, 11.7], "r²SCAN+rVV10": [-1.33, 0.2, 11.4, 11.8, 12.0], "optB88-vdW": [-1.13, 0.32, 10.1, 10.7, 11.0], "RPBE": [-1.11, 0.31, 10.2, 10.8, 11.1], "bonds_at_the_saddle": "C–C 1.59 Å", "log10_prefactor": 13.5}, {"step": "O2* → O2(g)", "times": "41/2", "rev-vdW-DF2": [1.7, 1.7, -1.0, 2.1, 4.2], "r²SCAN+rVV10": [1.71, 1.71, -1.1, 2.0, 4.1], "optB88-vdW": [1.73, 1.73, -1.3, 1.8, 3.9], "RPBE": [0.92, 0.92, 7.3, 8.9, 10.0], "log10_prefactor": 17.0}, {"step": "CH* + O* → HCO*", "times": "2", "rev-vdW-DF2": [0.4, 1.68, -4.6, -1.5, 0.7], "r²SCAN+rVV10": [0.52, 1.84, -6.3, -2.9, -0.4], "optB88-vdW": [0.36, 1.69, -4.6, -1.5, 0.7], "RPBE": [0.28, 1.66, -4.4, -1.3, 0.9], "bonds_at_the_saddle": "C–O 1.81 Å", "log10_prefactor": 13.3}, {"step": "HCO* → CO* + H*", "times": "2", "rev-vdW-DF2": [-1.08, 0.34, 10.3, 10.8, 11.2], "r²SCAN+rVV10": [-1.15, 0.31, 10.7, 11.2, 11.5], "optB88-vdW": [-1.01, 0.39, 9.8, 10.4, 10.9], "RPBE": [-1.15, 0.35, 10.2, 10.8, 11.2], "bonds_at_the_saddle": "C–H 1.19 Å", "log10_prefactor": 13.9}, {"step": "C* + O* → CO*", "rev-vdW-DF2": [-0.96, 1.84, -6.1, -2.7, -0.3], "r²SCAN+rVV10": [-0.79, 2.03, -8.2, -4.4, -1.8], "optB88-vdW": [-1.0, 1.84, -6.1, -2.7, -0.3], "RPBE": [-1.24, 1.8, -5.7, -2.4, 0.0], "bonds_at_the_saddle": "C–O 1.86 Å", "log10_prefactor": 13.5}, {"step": "CO* + O* → CO2*", "times": "7", "values": "as above"}, {"step": "CO2* → CO2(g)", "times": "7", "values": "as above"}, {"step": "H* + O* → OH*", "times": "2", "values": "as above"}, {"step": "OH* + H* → H2O*", "times": "2", "rev-vdW-DF2": [0.03, 0.95, 4.0, 5.8, 7.0], "r²SCAN+rVV10": [0.17, 1.14, 2.0, 4.1, 5.5], "optB88-vdW": [-0.01, 0.94, 4.1, 5.8, 7.0], "RPBE": [-0.24, 0.77, 5.9, 7.3, 8.3], "bonds_at_the_saddle": "O–H 1.53 Å", "log10_prefactor": 14.1}, {"step": "H2O* → H2O(g)", "times": "2", "values": "as above"}]}]}, "competing_reactions": {"fastest_steps_of_each_reactant_and_ligand": {"Rh(EtCp)(CO)2*": [{"step": "Rh(EtCp)(CO)2* → Rh(EtCp)(CO)* + CO*", "values": "as above"}, {"step": "Rh(EtCp)(CO)2* → Rh(CO)2* + (EtCp)*", "note": "Its top is the highest of several saddles.", "rev-vdW-DF2": [-0.74, 0.33, 10.4, 10.8, 11.1], "r²SCAN+rVV10": [-0.96, 0.23, 11.5, 11.7, 11.9], "optB88-vdW": [-0.57, 0.37, 10.0, 10.5, 10.9], "RPBE": [-0.05, 0.88, 4.6, 6.0, 7.0], "bonds_at_the_saddle": "Rh–C 2.94 Å", "log10_prefactor": 13.7}, {"step": "Rh(EtCp)(CO)2* → Rh(cyclo[C(CHCH3)CHCHCHCH])(CO)2* + H*", "rev-vdW-DF2": [-0.81, 0.53, 8.9, 9.6, 10.1], "r²SCAN+rVV10": [-1.08, 0.5, 9.3, 9.9, 10.4], "optB88-vdW": [-0.56, 0.62, 8.0, 8.9, 9.5], "RPBE": [0.07, 0.83, 5.7, 7.0, 7.9], "bonds_at_the_saddle": "C–H 1.57 Å", "log10_prefactor": 14.3}, {"step": "Rh(EtCp)(CO)2* → Rh(EtCp)(CO)2(g)", "rev-vdW-DF2": [3.37, 3.37, -16.7, -10.5, -6.2], "r²SCAN+rVV10": [3.89, 3.89, -22.2, -15.1, -10.1], "optB88-vdW": [3.41, 3.41, -17.1, -10.9, -6.5], "RPBE": [1.35, 1.35, 4.8, 7.2, 8.9], "log10_prefactor": 19.1}], "(EtCp)*": [{"step": "(EtCp)* → cyclo[C(CHCH3)CHCHCHCH]* + H*", "values": "as above"}, {"step": "(EtCp)* + O* → cyclo[C(CHCH3)CHCHCHCH]* + OH*", "rev-vdW-DF2": [-0.17, 1.08, 2.7, 4.5, 5.8], "r²SCAN+rVV10": [-0.27, 1.16, 1.8, 3.8, 5.2], "optB88-vdW": [-0.14, 1.08, 2.7, 4.5, 5.8], "RPBE": [0.03, 1.02, 3.3, 5.0, 6.2], "bonds_at_the_saddle": "C–H 1.44 Å, H–O 1.14 Å", "log10_prefactor": 14.0}], "CO*": [{"step": "CO* → CO(g)", "rev-vdW-DF2": [2.1, 2.1, -5.7, -1.9, 0.7], "r²SCAN+rVV10": [2.3, 2.3, -7.8, -3.7, -0.8], "optB88-vdW": [2.0, 2.0, -4.6, -1.0, 1.5], "RPBE": [1.58, 1.58, -0.2, 2.7, 4.6], "log10_prefactor": 16.6}, {"step": "CO* → C* + O*", "rev-vdW-DF2": [0.96, 2.8, -16.9, -11.8, -8.2], "r²SCAN+rVV10": [0.79, 2.83, -17.2, -12.1, -8.4], "optB88-vdW": [1.0, 2.84, -17.4, -12.2, -8.5], "RPBE": [1.24, 3.04, -19.5, -13.9, -10.0], "bonds_at_the_saddle": "C–O 1.86 Å", "log10_prefactor": 12.8}]}, "the_precursor_alone": {"about": "One dose and purge of the precursor on the clean face at 400 °C, in rev-vdW-DF2's simulation.", "gases_given_off_less_taken_up_per_nm2": {"H2(g)": 9.5, "CO(g)": 9.3, "Rh(EtCp)(CO)2(g)": -4.7, "cyclo[C(CHCH3)CHCHCHCH](g)": 1.8}, "left_on_each_nm2": {"CCHCHC(C)CHC*": 2.9}, "one_of_its_routes": "Rh(EtCp)(CO)2(g) → Rh(s) + cyclo[C(CHCH3)CHCHCHCH](g) + 2 CO(g) + 1/2 H2(g)", "steps": [{"step": "Rh(EtCp)(CO)2(g) → Rh(EtCp)(CO)2*", "values": "as above"}, {"step": "Rh(EtCp)(CO)2* → Rh(EtCp)(CO)* + CO*", "values": "as above"}, {"step": "Rh(EtCp)(CO)* → Rh(EtCp)* + CO*", "values": "as above"}, {"step": "Rh(EtCp)* → Rh(cyclo[C(CHCH3)CHCHCHCH])* + H*", "rev-vdW-DF2": [-0.28, 0.82, 5.4, 6.6, 7.5], "r²SCAN+rVV10": [-0.47, 0.79, 5.7, 6.9, 7.7], "optB88-vdW": [-0.08, 0.92, 4.3, 5.7, 6.8], "RPBE": [0.58, 1.18, 1.5, 3.4, 4.8], "bonds_at_the_saddle": "C–H 1.57 Å", "log10_prefactor": 13.8}, {"step": "Rh(cyclo[C(CHCH3)CHCHCHCH])* → Rh* + cyclo[C(CHCH3)CHCHCHCH]*", "rev-vdW-DF2": [-0.01, 0.33, 9.3, 9.9, 10.3], "r²SCAN+rVV10": [0.01, 0.34, 9.1, 9.8, 10.2], "optB88-vdW": [-0.06, 0.29, 9.7, 10.2, 10.6], "RPBE": [0.03, 0.44, 8.1, 8.9, 9.4], "bonds_at_the_saddle": "Rh–C 2.57 Å", "log10_prefactor": 12.7}, {"step": "cyclo[C(CHCH3)CHCHCHCH]* → cyclo[C(CHCH3)CHCHCHCH](g)", "rev-vdW-DF2": [3.64, 3.64, -19.2, -12.5, -7.9], "r²SCAN+rVV10": [4.16, 4.16, -24.9, -17.2, -11.8], "optB88-vdW": [3.5, 3.5, -17.7, -11.3, -6.8], "RPBE": [1.64, 1.64, 2.0, 5.0, 7.1], "log10_prefactor": 19.4}, {"step": "CO* → CO(g)", "times": "2", "values": "as above"}, {"step": "2 H* → H2*, with no saddle by assumption", "times": "1/2", "note": "Many starts of H2* fell apart as they relaxed on the learned potential PET-MAD, so the simulation lets it split and rejoin with no saddle, beside any path that has one. DFT didn't test that.", "reaction_energy_eV": {"rev-vdW-DF2": 0.57, "r²SCAN+rVV10": 0.62, "optB88-vdW": 0.53, "RPBE": 0.53}}, {"step": "H2* → H2(g)", "times": "1/2", "rev-vdW-DF2": [0.47, 0.47, 9.4, 10.2, 10.7], "r²SCAN+rVV10": [0.65, 0.65, 7.4, 8.6, 9.3], "optB88-vdW": [0.39, 0.39, 10.3, 10.9, 11.3], "RPBE": [0.22, 0.22, 12.0, 12.3, 12.6], "log10_prefactor": 14.3}, {"step": "Rh* → Rh(s)", "reaction_energy_eV": {"rev-vdW-DF2": -1.55, "r²SCAN+rVV10": -1.62, "optB88-vdW": -1.47, "RPBE": -1.36}}]}, "by_thermodynamics": {"Rh(EtCp)(CO)2": {"reaction": "Rh(EtCp)(CO)2(g) → Rh(s) + 23/4 C(s) + CO2(g) + 9/4 CH4(g)", "electronic energy, and free energy at 200, 300 and 400 °C with each gas at 1 bar, in eV": {"rev-vdW-DF2": [-3.59, -4.76, -4.98, -5.18], "r²SCAN+rVV10": [-3.7, -4.86, -5.08, -5.29], "optB88-vdW": [-3.64, -4.8, -5.02, -5.23], "RPBE": [-2.69, -3.86, -4.08, -4.28]}}, "O3": {"reaction": "3/2 Rh(s) + O3(g) → 3/2 RhO2(s)", "electronic energy, and free energy at 200, 300 and 400 °C with each gas at 1 bar, in eV": {"rev-vdW-DF2": [-5.55, -4.43, -4.21, -3.99], "r²SCAN+rVV10": [-6.35, -5.22, -5.01, -4.79], "optB88-vdW": [-5.94, -4.82, -4.6, -4.38], "RPBE": [-4.22, -3.1, -2.88, -2.67]}}}, "decomposition_in_the_gas": {"method": "Single points in Gaussian bases in our DFT code, on PBE0-D3(BJ) structures, for the single steps that a search with the learned potential OrbMol-v2 found likeliest. Saddles have transition-state theory's rates, and bonds that break without one a ceiling, from rejoining at every collision. The rates are for 10 Pa of the vapour in 100 Pa of N2, and are forward ones alone, so less is lost where the products rejoin. Surfaces, chains and routes of several steps aren't counted, and can be far faster. Against 5 measured rates of silanes' and aluminium alkyls' eliminations at high pressure, the rates were off by a mean factor of 18.1 in ωB97M-V, 19.8 in PBE0-D3(BJ) and 86.0 in r²SCAN-D4. As free-energy barriers, in ωB97M-V, 8 differences between them of over 0.2 eV (0.68 on average) were 29% off, and 100% had the right sign. So ωB97M-V missed our pass mark (tenfold, with differences under 50% off and 85% right in sign). No transition metal's rate was checked, nor the slowing at low pressure. These rates aren't in the simulation.", "Rh(EtCp)(CO)2": {"fastest_at_400_°C": "Rh(EtCp)(CO)2 → Rh(EtCp)(CO) + CO", "log10 of a ceiling on the calculated channels' forward rate per second at 200, 300 and 400 °C": {"ωB97M-V": [-4.7, -0.7, 2.1], "PBE0-D3(BJ)": [-7.9, -3.3, -0.1], "r²SCAN-D4": [-9.3, -4.5, -1.1], "ωB97M(2)": [-7.3, -2.9, 0.3], "CCSD(T)": [-6.4, -2.1, 0.9]}}, "O3": {"fastest_at_400_°C": "O3 → O2 + O", "log10 of a ceiling on the calculated channels' forward rate per second at 200, 300 and 400 °C": {"ωB97M-V": [0.5, 1.8, 2.7], "PBE0-D3(BJ)": [0.5, 1.8, 2.7], "r²SCAN-D4": [-1.4, 0.2, 1.4], "ωB97M(2)": [0.3, 1.6, 2.5], "CCSD(T)": [-1.6, 0.1, 1.3]}}}}, "simulated_growth": {"about": "Simulated every 25 °C. Growth is the metal's atoms a nm² in the last cycle, and counts from 0.15. It's unlimited, as in chemical vapour deposition, if it's over 30 or if a dose of the precursor by itself still deposits over a quarter as much after 200 to 1,900 s of it, on the shared steps, which lack any traps or routes that this cycle's add. That deposit may then still be changing, by tenfold or more. What one reactant deposits otherwise is named at about that share, and etching is a net loss of the metal. Such rates assume an endless supply of gas. Self-limited growth needn't be saturated, since the cycle may clear the residues that stop a reactant by itself. A window is where growth is self-limited, the metal's share of the deposit is within 9 at.% of the film's, the precursor doesn't go on depositing with its residues, and no foreign solid is named. One is named only if it's favoured at the end of every dose (in unlimited growth, of the precursor's), among the elements and the incomplete set of compounds, nearly all binary, that were calculated. The face also has to hold over one atom a nm² of each of its foreign elements, even if only in whole ligands, so a solid may be favoured within a window too. Of several, the one that gains most for each of its atoms is named, though another may be more stable. Wherever growth passed those tests as self-limited, up to five cycles were also run with the precursor's dose 100 times as long, and likewise with that of any co-reactant with Al or Zn. The precursor's part of a deposit is its metal, and that co-reactant's is all the rest. Unless that part was then under 4.5 atoms a nm², or under 7.5 times the usual growth, whole runs followed with the dose 10 and 100 times as long, and one that swings gives its mean. A rise from one length to the next is steep if each usual dose's length adds over 0.15 atoms a nm², and over a quarter of the usual growth. Growth doesn't count as self-limited where that part passes 45 atoms a nm² (80 for the precursor on a metal, with a co-reactant of Si or B, or with one of Al or Zn where the precursor alone deposits under 0.15) with or after a steep rise, even if it then levels off. Where the hundredfold dose gave under 45, but over 13.5 and over 22.5 times the usual growth, a dose 1,000 times as long was run too, which counts only if its own rise is steep. All those runs start from the clean face, which a longer dose can poison sooner, so a rise can be missed. The amounts are given up to 400 °C, and not for the further runs. All four functionals put every checked deposition from a halide, a carbonyl or RuO4 too far uphill, by about half of its enthalpy's mean size, so a lack of growth, or etching, may be false even where they agree.", "doubt": "The precursor's carbon has no sink in the model's main runs, so any that stays shuts the face, and limits the growth by assumption. A lack of deposition by the precursor alone, or a window's upper end, is therefore no sign that it's stable. In the other limit, if its carbon can also become graphite with no barrier, which may be too easy, the precursor alone first goes on depositing at 325 °C in rev-vdW-DF2. Only bare C atoms and chains become graphite, so any other fragments can jam the face, and delay that by over 100 K. ", "rev-vdW-DF2": {"outcomes": {"50 to 125 °C": "no growth of Rh, with solid RhO2 favoured", "150 to 575 °C": "self-limited growth", "600 to 650 °C": "unlimited growth, with solid C favoured"}, "°C": [100, 200, 250, 350, 400], "Rh in a cycle": [0, 2.8, 3.5, 3.7, 4.2, 5.1, 7.8], "Rh from the precursor alone, with no sink for its carbon": [0, 0, 0, 0.0074, 0.013, 0.021, 0.024], "Rh from the precursor alone, if its residues can form solids, and its carbon graphite, with no barrier": [0, 0, 0, 12, 17], "C left in broken ligands by its first dose": [15, 20, 20, 20, 20, 20, 20], "at_125_°C_where_the_cycles_give_no_growth": {"left_on_each_nm2": {"O*": 16, "RhO(EtCp)*": 1.1, "CCHCHC(C)CHC*": 1.0, "CCHC*": 0.98}, "most_limiting_step": "Rh(EtCp)(CO)2* → Rh(cyclo[C(CHCH3)CHCHCHCH])(CO)2* + H*, in the dose and purge of Rh(EtCp)(CO)2. Its barrier on the bare face is 0.53 eV. Made ten times faster both ways, it raises the growth a few cycles later from 0.0004 to 0.0036, the most of 14 tried that pile up no residue. Over the last 20 of 200 more cycles the mean growth is 0.00072 with that haste, and 0.00018 without."}}, "r²SCAN+rVV10": {"outcomes": {"50 to 150 °C": "no growth of Rh, with solid RhO2 favoured", "175 to 600 °C": "self-limited growth", "625 to 650 °C": "unlimited growth, with solid C favoured"}, "°C": [100, 200, 250, 350, 400], "Rh in a cycle": [0, 0, 3.1, 3.0, 3.0, 3.4, 4.4], "Rh from the precursor alone, with no sink for its carbon": [0.0077, 0, 0, 0, 0, 0, 0], "Rh from the precursor alone, if its residues can form solids, and its carbon graphite, with no barrier": [0.0077, 0, 0, 0, 0.022, 0.068, 7.9], "C left in broken ligands by its first dose": [14, 19, 21, 21, 21, 21, 21], "at_150_°C_where_the_cycles_give_no_growth": {"left_on_each_nm2": {"O*": 16, "RhO(EtCp)*": 1.7, "CCHCHC(C)CHC*": 0.66, "CCHC*": 0.27}, "most_limiting_step": "None was confirmed. Making CH3CO* → CO* + CH3* ten times faster both ways raises the growth a few cycles later from 0.00036 to 0.0012, the most of 34 tried that pile up no residue, but that gain fades. Over the last 20 of 200 more cycles the mean growth is 2.4e-05 with that haste, and 3.5e-05 without. No other step was followed so long."}}, "optB88-vdW": {"outcomes": {"50 to 125 °C": "no growth of Rh, with solid RhO2 favoured", "150 °C": "self-limited growth", "175 to 200 °C": "no growth of Rh, with solid RhO2 favoured", "225 to 300 °C": "self-limited growth", "325 to 350 °C": "growth; the deposit rises steeply with a longer dose of Rh(EtCp)(CO)2, to several layers", "375 to 650 °C": "unlimited growth, with solid C favoured"}, "°C": [100, 200, 250, 350, 400], "Rh in a cycle": [0, 3.9, 0, 6.6, 13, 29, 73], "Rh from the precursor alone, with no sink for its carbon": [0.011, 0.011, 0.029, 0.028, 0.033, 0.053, 0.37], "Rh from the precursor alone, if its residues can form solids, and its carbon graphite, with no barrier": [0.011, 0.011, 0.27, 0.61, 110, 130], "atoms a nm² in a cycle with longer doses of Rh(EtCp)(CO)2": {"300 °C": {"times as long": [1, 10, 100], "Rh": [13, 36, 130]}, "325 °C": {"times as long": [1, 10, 100], "Rh": [19, 64, 220]}, "350 °C": {"times as long": [1, 10, 100], "Rh": [29, 110, 320]}}, "C left in broken ligands by its first dose": [15, 20, 20, 20, 20, 20, 20], "at_125_°C_where_the_cycles_give_no_growth": {"left_on_each_nm2": {"O*": 16, "CCHC*": 1.9, "RhO(EtCp)*": 1.3, "CCHCHC(C)CHC*": 0.26}, "most_limiting_step": "The face is still slowly filling with C and O, of which the doses remove less than they bring."}}, "RPBE": {"outcomes": {"50 to 150 °C": "no growth of Rh, with solid RhO2 favoured", "175 to 650 °C": "unlimited growth, with solid C favoured"}, "°C": [100, 200, 250, 350, 400], "Rh in a cycle": [0, 0, 410, 540, 1200, 1100, 730], "Rh from the precursor alone, with no sink for its carbon": [1.1, 0.35, 7.7, 10, 9.5, 28, 70], "Rh from the precursor alone, if its residues can form solids, and its carbon graphite, with no barrier": [1.1, 0.47, 120, 1800, 3800, 13000], "C left in broken ligands by its first dose": [0.42, 4.9, 16, 16, 16, 17, 15], "at_150_°C_where_the_cycles_give_no_growth": {"left_on_each_nm2": {"O*": 14, "RhO(EtCp)*": 2.2, "CCHCHC(C)CHC*": 0.12, "CCHC*": 0.11}}}, "rev-vdW-DF2, if every adsorbate crowds every other": {"50 to 225 °C": "no growth of Rh, with solid RhO2 favoured", "250 to 275 °C": "self-limited growth", "300 to 325 °C": "no growth of Rh, with solid C favoured", "350 °C": "no growth of Rh, with solid RhO2 favoured", "375 to 475 °C": "self-limited growth, with solid C favoured", "500 to 650 °C": "unlimited growth, with solid C favoured"}}, "one_simulated_cycle": {"about": "Cycle 3 of rev-vdW-DF2's simulation at 275 °C, on each nm². Only the largest amounts are given.", "doses": [{"dose": "Rh(EtCp)(CO)2", "gases_given_off_less_taken_up": {"CO2(g)": 7.4, "H2(g)": 6.1, "Rh(EtCp)(CO)2(g)": -3.9, "H2O(g)": 2.5, "CO(g)": 1.2, "cyclo[C(CHCH3)CHCHCHCH](g)": 0.95}, "left_after_its_purge": {"O*": 4.6, "CCHCHCHCCHC*": 1.9, "CCHCHC(C)CHC*": 0.67, "CCHC*": 0.56}}, {"dose": "O3", "gases_given_off_less_taken_up": {"O2(g)": 24000000, "O3(g)": -16000000, "CO2(g)": 20, "H2O(g)": 4.6, "H2(g)": 0.49}, "left_after_its_purge": {"O*": 15}}]}, "simulated_window_up_to_400_°C": {"rev-vdW-DF2": "150 to 400 °C", "r²SCAN+rVV10": "175 to 400 °C", "RPBE": "none", "rev-vdW-DF2, if every adsorbate crowds every other": "250 to 275 °C", "rev-vdW-DF2, if the steps whose tops weren't found have no barrier": "150 to 400 °C", "what the precursor's own deposition leaves of each window if its carbon can also become graphite with no barrier": {"rev-vdW-DF2": "150 to 325 °C", "r²SCAN+rVV10": "175 to 350 °C"}, "caveat": "Within rev-vdW-DF2's window, a long dose of the precursor by itself favours solid C. It might go on decomposing on that solid, which the model can't show, so a real window may end far lower.", "solids_within_a_cycle": "At 275 °C rev-vdW-DF2 favours solid C after Rh(EtCp)(CO)2, by 0.89 eV an atom; and RhO2 after O3, by 1.21 eV an atom. The model keeps such atoms on top, for another dose to remove, so a real film may be less pure, or that solid."}}